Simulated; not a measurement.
{"formula": "Cu2US4", "space_group": "Imma", "property": "altermagnetism and spin splitting", "method": {"name": "r²SCAN", "program": "dft", "known_error": "Its classing of a given order agreed with a second analysis for all 137 antiferromagnets in our tests, so it is as sure as the calculated order and structure."}, "notes": ["The values leave out spin–orbit coupling.", "The remaining notes are on the crystal's structure and ground state.", "A partly filled 5f shell has several states in r²SCAN, and a calculation can end in one that is up to 0.1 eV per atom above the lowest, with another gap and another ranking of the magnetic orders.", "The moments on uranium are the spins alone, without the orbital moment, which opposes the spin and is usually as large or larger. The real moments on uranium, and their order, may be quite different, or they may vanish.", "r²SCAN puts the filled 5f levels of uranium too high and the empty ones too low, which can close a gap.", "r²SCAN can give a metal moments that are too large, or that the real one lacks, and can choose the wrong order."], "values": {"is_altermagnet": false, "largest_spin_moment_within_a_sphere_μB": 1.21, "best_other_order_less_best_altermagnet_meV_per_magnetic_atom": -5.9}, "structure": {"cell": {"a": 7.447, "b": 7.888, "c": 9.406}, "sites": [["Cu", "4c", 0.25, 0.25, 0.25], ["Cu", "4e", 0, 0.25, 0.6488], ["U", "4a", 0, 0, 0], ["S", "8h", 0, 0.0216, 0.2684], ["S", "8i", 0.2439, 0.25, 0.9984]], "relaxed_in": "r²SCAN", "starting_structure": "a calculated one from the Alexandria database"}, "ground_state": {"method": "r²SCAN", "program": "dft", "energy_above_hull_meV_per_atom": 107, "magnetic_order": "antiferromagnetic"}, "notes_on_the_results": {"notes": ["In the calculated order, spins are opposed in all of the U–U pairs at 3.94 Å. The real crystal's pattern can be another.", "It isn't an altermagnet, since a translation takes one spin's atoms to the other's, which makes the two spins' bands the same at every k-point. Of the orders that were searched, the best altermagnet lies 5.9 meV per U higher. That compares the best order of each sort on the structure and k-points of the search's rougher runs, and so leaves out what each gains by relaxing."]}}